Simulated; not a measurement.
{"formula": "RbH2PO4", "space_group": "Fdd2", "property": "lattice thermal conductivity", "of": {"temperature_K": 300}, "method": {"name": "the phonons' Boltzmann equation with three-phonon, four-phonon and isotope scattering, and wave-like tunnelling between branches, on forces from r²SCAN", "program": "The DFT code, phono3py 4.13 and FourPhonon 1.3, with our own scripts for the force constants", "known_error": "In our test of r²SCAN near 300 K on 7 crystals with such strongly damped phonons, it was typically a factor of 1.4 from the measured value, and mostly too low. None of those was a metal or a magnet, or held hydrogen."}, "notes": ["The crystal is taken as perfectly ordered, and any mixing of its elements on one kind of site, as in a solid solution, would usually lower the conductivity, and greatly if their masses differ widely.", "The conductivity is a mean over directions, for the perfect lattice as it is at 0 K, whether or not that survives to this temperature.", "The force constants were fitted to the forces in 86 randomly displaced supercells, with Born charges found by perturbation theory with r²SCAN.", "The strongest bonds set the cubic forces' share, which says little of a loosely held atom.", "The carriers' medians are weighted by the heat that each mode carries, and that of the free path needn't be the product of the other two. These medians follow whichever modes still carry the heat, so more scattering can raise them.", "Branches are counted from the lowest at each wavevector.", "The phonons' mesh has 700 wavevectors, and a listed mode's share of the heat is that of all its equivalent wavevectors together. The modes nearest Γ also stand for the longer waves that the mesh misses, so their shares, and those of the lowest frequencies, depend on the mesh.", "Tunnelling between branches is in the conductivity, and is left out of the shares of the heat and of the medians.", "Hydrogen's zero-point motion is large, and its effect on the force constants is left out. In our test, r²SCAN gave LiH 1.5 times its measured conductivity, and NaH 3 times a pressed pellet's.", "An element's sites are numbered in the order in which the structure lists them.", "Wavevectors q are in the reciprocal axes of the conventional cell.", "The remaining notes are on the crystal's structure and ground state.", "The gap in r²SCAN is typically 20 to 30% too narrow, by our tests."], "caution": "Some of these results are doubtful; see the notes after them.", "structure": {"cell": {"a": 10.739, "b": 10.878, "c": 7.285}, "sites": [["Rb", "8a", 0, 0, 0], ["H", "16b", 0.0708, 0.2095, 0.6346], ["P", "8a", 0, 0, 0.5187], ["O", "16b", 0.0289, 0.3856, 0.1287], ["O", "16b", 0.1138, 0.0288, 0.3873]], "relaxed_in": "r²SCAN", "starting_structure": "a calculated one from the Materials Project"}, "values": {"conductivity_W_per_m_K": 1.7, "conductivity_by_axis_W_per_m_K": {"a": 1.9, "b": 1.6, "c": 1.5}, "isotopically_pure_conductivity_W_per_m_K": 1.7, "conductivity_in_100_nm_grains_W_per_m_K": 1.5, "conductivity_by_axis_within_one_100_nm_grain_W_per_m_K": {"a": 1.7, "b": 1.5, "c": 1.3}, "frequency_below_which_heat_is_carried_in_100_nm_grains_cm-1": {"50%": 48, "90%": 224}, "percent_of_heat_by_the_lowest_three_branches_in_100_nm_grains": 70, "lattice_thermal_diffusivity_mm2_per_s": 0.98, "isochoric_heat_capacity_MJ_per_m3_K": 1.72, "heat_carriers": {"median_free_path_nm": 8.7, "median_speed_km_per_s": 2.2, "median_lifetime_ps": 3.4, "percent_of_heat_capacity_that_carries_half_the_heat": 1.7}, "frequency_below_which_heat_is_carried_cm-1": {"50%": 45, "90%": 207}, "percent_of_heat_by_frequency_cm-1": {"0 to 50": 59, "50 to 100": 26, "100 to 150": 3, "150 to 200": 2, "200 to 250": 3, "250 to 300": 0, "300 to 350": 0, "350 to 400": 0, "400 to 450": 2, "over 450": 5}, "percent_of_heat_by_branch": {"1": 28, "2": 27, "3": 19, "4": 4, "5": 3, "6": 2, "7 to 48": 16}, "modes_that_carry_the_most_heat": [{"branch": 3, "at": "q = (1/5, 1/5, 1/7)", "equivalent_wavevectors": 8, "frequency_cm-1": 47, "speed_km_per_s": 4.0, "lifetime_ps": 5.2, "percent_of_heat": 2.2}, {"branch": 2, "at": "q = (0, 0, 1/7)", "equivalent_wavevectors": 2, "frequency_cm-1": 14, "speed_km_per_s": 2.0, "lifetime_ps": 55, "percent_of_heat": 2.0}, {"branch": 3, "at": "q = (1/5, 0, 1/7)", "equivalent_wavevectors": 4, "frequency_cm-1": 35, "speed_km_per_s": 3.8, "lifetime_ps": 9.2, "percent_of_heat": 2.0}, {"branch": 1, "at": "q = (1/5, 1/5, 1/7)", "equivalent_wavevectors": 8, "frequency_cm-1": 17, "speed_km_per_s": 1.9, "lifetime_ps": 20, "percent_of_heat": 1.8}, {"branch": 1, "at": "q = (1/5, 1/5, 0)", "equivalent_wavevectors": 4, "frequency_cm-1": 6, "speed_km_per_s": 1.8, "lifetime_ps": 37, "percent_of_heat": 1.8}, {"branch": 1, "at": "q = (0, 1/5, 0)", "equivalent_wavevectors": 2, "frequency_cm-1": 9, "speed_km_per_s": 2.4, "lifetime_ps": 37, "percent_of_heat": 1.7}, {"branch": 3, "at": "q = (0, 1/5, 1/7)", "equivalent_wavevectors": 4, "frequency_cm-1": 34, "speed_km_per_s": 3.6, "lifetime_ps": 8.2, "percent_of_heat": 1.6}, {"branch": 2, "at": "q = (0, 1/5, 1/7)", "equivalent_wavevectors": 4, "frequency_cm-1": 26, "speed_km_per_s": 3.3, "lifetime_ps": 9.6, "percent_of_heat": 1.5}], "heat_capacity_weighted_anharmonic_linewidth_percent_of_frequency": 4.4, "cubic_forces_at_classical_thermal_displacements_percent_of_harmonic": 15, "four_phonon_percent_of_heat_carrying_phonons_scattering": 14, "tunnelling_percent_of_conductivity": 28}, "ground_state": {"method": "r²SCAN", "program": "dft", "energy_above_hull_meV_per_atom": 0, "magnetic_order": "none"}, "notes_on_the_results": {"notes": ["The conductivity would be 14% higher without four-phonon scattering, and unchanged in the relaxation-time approximation.", "Our own correction for the longest sound waves, which phono3py's mesh samples poorly, gives 8% of the conductivity.", "The grains' walls are taken to scatter every phonon. The conductivity in grains includes 0.47 W/(m K) of tunnelling, which was calculated again with the walls' scattering added to the modes' widths. The values by axis within one grain include tunnelling.", "Tunnelling isn't calculated again for the mean values without four-phonon scattering and with one isotope of each element, but is held at 0.47 W/(m K).", "By the fitted force constants, the lowest optical mode at Γ is 76 cm⁻¹, moving the atoms mostly along b, with 96% of its kinetic energy on Rb; and the lowest mode of the waves that double the cell, at the zone-boundary point q = (0, 0, 1), is 36 cm⁻¹, with 53% of its kinetic energy on Rb, 32% on O (16% on O2 and 16% on O1) and 14% on P. Under 40 cm⁻¹ the fit can be off by tens of cm⁻¹, and can hide a weak instability. A mode can be low because its atoms are heavy, so these shares needn't show which atom is held most loosely.", "At 300 K its phonons are strongly damped. Heat then also shifts their frequencies, which is left out, and can change the value by a third or more.", "A separate calculation of its harmonic spectrum, by frozen waves, found no imaginary mode at its own wavevectors."]}, "run_times": {"this_property": ["Drawing of randomly displaced supercells: 2 s on 4 vCPUs (AMD EPYC).", "r²SCAN single point, 54 runs: from 7 s (80 atoms, 4 k-points) to 13 s (80 atoms, 9 k-points) on 16 vCPUs (AMD EPYC), summing to 7.7 min.", "r²SCAN single point, 36 runs: from 10 s (64 atoms, 2 k-points) to 20 s (64 atoms, 4 k-points) on 4 vCPUs (AMD EPYC), summing to 9.2 min.", "r²SCAN DFPT permittivity and Born charges with their ground state (16 atoms, 45 k-points, further k-points of its own for the field's response): 12 s on 16 vCPUs (AMD EPYC).", "phono3py and FourPhonon, phonon Boltzmann transport with three-phonon scattering and randomly sampled four-phonon processes, after a fit of force constants to given forces (16 atoms, 700 three-phonon q-points): 7.8 min on 16 vCPUs (AMD EPYC).", "Together these used 4.8 vCPU-hours."]}}